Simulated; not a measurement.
{"formula": "NbVSb4", "space_group": "Cm", "property": "electric field gradients and quadrupole couplings", "method": {"name": "r²SCAN", "program": "dft", "known_error": "In our tests on 74 crystals, none a known magnet or with a U, 83 quadrupole couplings lay typically 10% from the measured ones, but small ones can be far off, and in four salts with nearly degenerate d orbitals Fe's Mössbauer splittings were mostly 1.6 to 3 times too large."}, "notes": ["The gradients are for atoms at rest. Vzz is the tensor's principal value of largest size. A coupling is the size of eQVzz/h, for the isotope's tabulated quadrupole moment Q (Stone, IAEA, INDC(NDS)-0833, 2021). A site's number counts its element's sites in the structure's order.", "Spin–orbit coupling is left out, which can move the gradients at and beside Sb. In our tests it moved some heavy elements' by next to nothing, and Bi's in Bi₂Se₃ by over half.", "The gradients are those of the magnetic state, whose order, uneven filling of the orbitals or slight distortion can give a site a gradient or an asymmetry that the structure's symmetry forbids. Where it makes a site's atoms differ, the largest is given. An NQR line leaves out the hyperfine field of that order, which would split it."], "caution": "Some of these results are doubtful; see the notes after them.", "structure": {"cell": {"a": 10.166, "b": 3.645, "c": 8.241, "beta": 120.5}, "sites": [["Nb", "2a", 0, 0, 0], ["V", "2a", 0.3013, 0, 0.3797], ["Sb", "2a", 0.2962, 0, 0.7198], ["Sb", "2a", 0.5587, 0, 0.304], ["Sb", "2a", 0.7493, 0, 0.0869], ["Sb", "2a", 0.9929, 0, 0.6412]], "relaxed_in": "r²SCAN", "starting_structure": "a calculated one from the Open Quantum Materials Database"}, "values": {"sites": {"Nb": {"Vzz_1e21_V_per_m2": -5.47, "asymmetry": 0.33, "isotope": "93Nb", "quadrupole_coupling_size_MHz": 42.3, "highest_NQR_line_MHz": 7.0}, "V": {"Vzz_1e21_V_per_m2": -3.79, "asymmetry": 0.25, "isotope": "51V", "quadrupole_coupling_size_MHz": 4.77, "highest_NQR_line_MHz": 1.02}, "Sb1": {"Vzz_1e21_V_per_m2": -19.7, "asymmetry": 0.8, "Vzz_axis": "at 73° to its shortest bond (to Sb)", "isotope": "121Sb", "quadrupole_coupling_size_MHz": 259, "highest_NQR_line_MHz": 70.6}, "Sb2": {"Vzz_1e21_V_per_m2": -9.82, "asymmetry": 0.06, "Vzz_axis": "along c", "isotope": "121Sb", "quadrupole_coupling_size_MHz": 129, "highest_NQR_line_MHz": 38.7}, "Sb3": {"Vzz_1e21_V_per_m2": -6.64, "asymmetry": 0.4, "Vzz_axis": "at 56° to its shortest bond (to V)", "isotope": "121Sb", "quadrupole_coupling_size_MHz": 87.2, "highest_NQR_line_MHz": 25.4}, "Sb4": {"Vzz_1e21_V_per_m2": -21.3, "asymmetry": 0.79, "Vzz_axis": "at 46° to its shortest bond (to V)", "isotope": "121Sb", "quadrupole_coupling_size_MHz": 280, "highest_NQR_line_MHz": 76.6}}}, "ground_state": {"method": "r²SCAN", "program": "dft", "energy_above_hull_meV_per_atom": 51, "magnetic_order": "antiferromagnetic", "kind_of_order_is_decided_in_this_method": false}, "notes_on_the_results": {"notes": ["By Löwdin's projections, Sb1's p orbital along the axis of Vzz holds 1.24 electrons, and the two across it 1.03 each on average; Sb2's p orbital along the axis of Vzz holds 1.20 electrons, and the two across it 1.12 each on average; Sb4's p orbital along the axis of Vzz holds 1.26 electrons, and the two across it 1.04 each on average. These counts move charge from anions to cations, so they compare only between sites with like neighbours, and to about 0.03 electron. In our tests such counts followed large changes of a gradient, but not always those of about 10%.", "At Nb and V, a coarser mesh of k-points may change the gradient by up to a quarter, or by 0.04 × 10²¹ V/m² where it is small.", "Where the asymmetry is near 1, Vzz's sign and axis say little.", "The remaining notes are on the crystal's structure and ground state.", "The magnetic order is undecided, since the lowest states are too close to rank with confidence. Only some starts reach its moments, and DFT often gives such a metal moments that the real one lacks, so this one's may not be real."]}, "run_times": {"this_property": ["r²SCAN single point with electric field gradients, 2 runs (12 atoms, spin-polarised): 2.6 min (360 k-points) and 4.1 min (768 k-points) on 16 vCPUs (AMD EPYC).", "r²SCAN single point (12 atoms, 432 k-points, spin-polarised): 4.1 min on 16 vCPUs (AMD EPYC).", "Together these used 2.9 vCPU-hours."]}}